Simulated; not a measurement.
{"formula": "K2SrP2O6", "space_group": "C2/m", "property": "spin–orbit splittings at the band edges", "method": {"name": "r²SCAN with spin–orbit coupling", "program": "dft", "known_error": "In our tests on 11 semiconductors with no atom heavier than tellurium, r²SCAN's split-off energies were typically 5% under the measured ones (in Carrier and Wei, arXiv:cond-mat/0403409), while its gaps are usually too narrow, and its spin splittings have had only one test against measurement (Sakano et al., arXiv:1205.3005)."}, "notes": ["The bands, and so the gap, were made self-consistent with spin–orbit coupling, with no atom moved.", "The crystal has an inversion, which with time reversal keeps every level twofold, so no band's spins are split.", "Coordinates of k are in the reciprocal axes of the conventional cell.", "The remaining notes are on the crystal's structure and ground state.", "The gap in r²SCAN is typically 20 to 30% too narrow, by our tests."], "structure": {"cell": {"a": 10.23, "b": 5.882, "c": 6.93, "beta": 123.21}, "sites": [["K", "4i", 0.2109, 0, 0.6921], ["Sr", "2a", 0, 0, 0], ["P", "4i", 0.464, 0, 0.3198], ["O", "4i", 0.2853, 0, 0.1703], ["O", "8j", 0.0337, 0.2836, 0.2871]], "relaxed_in": "r²SCAN", "starting_structure": "a calculated one from the Alexandria database"}, "values": {"r²SCAN_gap_without_the_coupling_eV": 5.45, "r²SCAN_gap_with_the_coupling_eV": 5.45, "valence_top_at": "zone-boundary point k = (0, 0, 0.5)", "conduction_bottom_at": "Γ", "valence_spin_splitting_meV": 0, "valence_spin_splitting_coefficient_α_eV_Å": 0, "conduction_spin_splitting_meV": 0, "conduction_spin_splitting_coefficient_α_eV_Å": 0}, "ground_state": {"method": "r²SCAN", "program": "dft", "energy_above_hull_meV_per_atom": 21, "magnetic_order": "none"}, "notes_on_the_results": {"notes": ["Without the coupling, neither edge is a threefold level that lies clear of the other bands, so no split-off energy is given."]}, "run_times": {"this_property": ["r²SCAN+SOC single point with band energies (11 atoms, 60 k-points, with a search for the band edges over many further k-points): 11 s on 16 vCPUs (AMD EPYC)."]}}